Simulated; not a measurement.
{"formula": "Y3Rh2Ge3", "space_group": "Cmcm", "property": "electric field gradients and quadrupole couplings", "method": {"name": "r²SCAN", "program": "dft", "known_error": "In our tests on 74 crystals, 83 quadrupole couplings of various elements lay typically 10% from the measured ones, and within 25% four times in five, though small ones can be far off."}, "notes": ["The gradients are for atoms at rest. Vzz is the tensor's principal value of largest size. A coupling is the size of eQVzz/h, for the isotope's tabulated quadrupole moment Q (Stone, IAEA, INDC(NDS)-0833, 2021). A site's number counts its element's sites in the structure's order."], "caution": "Some of these results are doubtful; see the notes after them.", "structure": {"cell": {"a": 4.277, "b": 10.525, "c": 14.235}, "sites": [["Y", "4c", 0, 0.142, 0.25], ["Y", "8f", 0, 0.4155, 0.1099], ["Rh", "8f", 0, 0.2963, 0.5979], ["Ge", "4c", 0, 0.8419, 0.25], ["Ge", "8f", 0, 0.1198, 0.0373]], "relaxed_in": "r²SCAN", "starting_structure": "a calculated one from the Alexandria database"}, "values": {"sites": {"Y1": {"Vzz_1e21_V_per_m2": -4.71, "asymmetry": 0.93}, "Y2": {"Vzz_1e21_V_per_m2": -2.81, "asymmetry": 0.09}, "Rh": {"Vzz_1e21_V_per_m2": 8.55, "asymmetry": 0.06}, "Ge1": {"Vzz_1e21_V_per_m2": -2.25, "asymmetry": 0.65, "Vzz_axis": "along a", "isotope": "73Ge", "quadrupole_coupling_size_MHz": 10.7, "highest_NQR_line_MHz": 1.72}, "Ge2": {"Vzz_1e21_V_per_m2": -9.71, "asymmetry": 0.99, "isotope": "73Ge", "quadrupole_coupling_size_MHz": 46.0, "highest_NQR_line_MHz": 7.02}}}, "ground_state": {"method": "r²SCAN", "program": "dft", "energy_above_hull_meV_per_atom": 4, "magnetic_order": "none"}, "notes_on_the_results": {"notes": ["By Löwdin's projections, Ge1's p orbital along the axis of Vzz holds 1.13 electrons, and the two across it 1.08 each on average; Ge2's p orbital along the axis of Vzz holds 1.09 electrons, and the two across it 0.97 each on average. These counts move charge from anions to cations, so they compare only between sites with like neighbours, and to about 0.03 electron. In our tests an imbalance of under 0.2 electron followed the gradient poorly.", "At Y1, Y2 and Rh, a coarser mesh of k-points may change the gradient by up to a quarter, or by 0.04 × 10²¹ V/m² where it is small.", "Where the asymmetry is near 1, Vzz's sign and axis say little."]}, "run_times": {"this_property": ["r²SCAN single point with electric field gradients, 2 runs (16 atoms): 16 s (288 k-points) and 26 s (648 k-points) on 16 vCPUs (AMD EPYC).", "r²SCAN single point (16 atoms, 288 k-points): 19 s on 16 vCPUs (AMD EPYC).", "Together these used 16 vCPU-minutes."]}}